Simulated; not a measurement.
{"formula": "Cu8Ga", "space_group": "I4/mmm", "property": "orbital make-up of the electronic states", "method": {"name": "r²SCAN, with Löwdin's projections of the states", "program": "our DFT code", "known_error": "In our tests on 61 crystals, our DFT code and VASP agreed within 0.05 eV on a centre and 1 point on a share nine times in ten, but another choice of orbitals often changes a share by 10 to 60% of itself, and typically moves a centre by 0.1 eV, or by 0.3 for an early metal's d and 0.7 for a metal's p."}, "notes": ["Our DFT code projects the states on free atoms' orbitals, made orthogonal by Löwdin's method, and our own script averages over energy, so counts and shares are approximate.", "A shell's centre is the mean energy of the middle 80% of its filled states, over all its element's atoms, and its marks are the means around their 10% and 90% points. Its count includes its share of the bonds, so a formally empty shell has one too.", "Energies are from the Fermi level, and states are counted down to −12 eV, or −17 for Ga 4s and Ga 4p. A shell may have gaps between its marks, so its centre is a mean and needn't be a level. Weight in a distant band can pull a mark far out, and the centre too.", "Densities of states are of both spins, and are converged to about 5%, except beside narrow peaks and in dips. Those at the Fermi level are averaged over about 0.1 eV, so beside a steep edge they take in its tail."], "caution": "Some of these results are doubtful; see the notes after them.", "values": {"filled_shells": {"Cu 3d": {"electrons_per_atom": 9.8, "centre_eV": -3.18, "lower_mark_eV": -4.7, "upper_mark_eV": -2.0}, "Ga 4s": {"electrons_per_atom": 1.4, "centre_eV": -7.2, "lower_mark_eV": -10.1, "upper_mark_eV": -1.2}, "Ga 4p": {"electrons_per_atom": 2.9, "centre_eV": -4.24, "lower_mark_eV": -7.5, "upper_mark_eV": -0.6}}, "states_at_the_fermi_level_per_eV_per_atom": 0.3, "mean_states_per_eV_per_atom_in_ranges_from_the_fermi_level": {"−1.5 to 0 eV": 0.34, "−0.3 to 0 eV": 0.3, "0 to 0.3 eV": 0.28, "0 to 1.5 eV": 0.26}, "shares_at_the_fermi_level_percent": {"Cu 3d": 32, "Ga 4p": 19, "Ga 4s": 4, "the rest": 46}, "states_at_the_fermi_level_per_eV_per_atom_of_its_element": {"Cu 3d": 0.11, "Ga 4s": 0.1, "Ga 4p": 0.51}}, "structure": {"cell": {"a": 7.636, "c": 3.628}, "sites": [["Cu", "8h", 0.332, 0.332, 0], ["Cu", "8i", 0.3352, 0, 0], ["Ga", "2a", 0, 0, 0]], "relaxed_in": "r²SCAN", "starting_structure": "a calculated one from the Alexandria database"}, "ground_state": {"method": "r²SCAN", "program": "our DFT code", "energy_above_hull_meV_per_atom": 5, "magnetic_order": "none"}, "notes_on_the_results": {"notes": ["Within 1.5 eV of the Fermi level the density of states, per eV and atom and averaged over about 0.1 eV, is highest (0.48) at the lower end of that range. Within 1.5 eV of the Fermi level it is lowest (0.22) at the upper end of that range.", "The rest of the states lies in shells that aren't named, such as most elements' outer s, or in no orbital, as between the atoms. At the Fermi level it is so large that the named shells are a poor description. Most metals' empty p shells aren't projected on, so their neighbours' counts and shares take in part of that weight."]}, "run_times": {"this_property": ["Our DFT code, r²SCAN single point with density of states (9 atoms, 11×11×11 k-mesh, 20×20×20 k-mesh for the density of states): 32 s on 16 vCPUs (AMD EPYC)."]}}